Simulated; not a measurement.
{"series": "Core levels after adsorption of MoF6 on metals with adsorbed O", "what_changes": "the metal, with its usual cover of O", "about": "These values are gathered from the members' own records, and the series may have further members that aren't given here. A pair of members is compared in the methods that have both. The methods disagree on it if two put it in opposite orders, each by more than any stated margin, and it's otherwise too close to tell if one is within that margin. Signs are counted likewise. A percentage is null where the mean size is within the margin. Agreement between methods doesn't show that they're right.", "quantities": [{"quantity": "Mo 3d5/2 binding energy from the Fermi level, in eV", "methods_and_checks": ["Plane-wave PAW DFT in VASP 6.6.1, as the difference of total energies with and without a core hole, corrected on a surface for the hole's periodic images. Each functional takes the same structure, which r²SCAN+rVV10 in our DFT code relaxed, mostly from a learned potential's proposal. Each element's binding energies are tied to one measured line, so the functionals' agreement on their size shows little, and it's their changes between members that test them. The runs have a frozen core, and on our test molecules r²SCAN's 2p shifts of Al, Si, P and S were on average 6 to 7% larger than all-electron PySCF's, by up to 0.6 eV, and some metals' were off by as large a share or more. A small shift whose initial- and final-state parts nearly cancel can be off by a larger one. A member with unlike atoms of an element gives the sort that its note names. Unless the quantity names an element, that atom can be of another element from one member to the next, as the one that binds comes first. Outside metals each face has its own zero, its vacuum level, so a change of binding energy between faces includes that of their potentials, and spectra wouldn't show it as it stands. Members can differ in their site and coverage, and their own records have the known errors."], "members": [{"member": "Mo(110), with half a layer of O in threefold hollows (2×1)", "note": "3d5/2 of Mo in MoF6, bonded to 6 F; its own record has a doubt; its sort is unchecked against measurements", "r²SCAN": 229.41, "RPBE": 229.53, "PBEsol": 229.6}, {"member": "Ru(0001), with a quarter layer of O in hcp hollows (2×2)", "note": "3d5/2 of Mo in MoF6, bonded to 6 F, and to O of the surface; its own record has a doubt; its sort is unchecked against measurements", "r²SCAN": 230.82, "RPBE": 230.62, "PBEsol": 230.63}, {"member": "Ir(111), with a quarter layer of O in fcc hollows (2×2)", "note": "3d5/2 of Mo in MoF6, bonded to 6 F, and to O of the surface; its own record has a doubt; its sort is unchecked against measurements", "r²SCAN": 231.76, "RPBE": 231.45, "PBEsol": 231.38}], "agreement": {"margin": 0.1, "all methods": {"on_each_member's_sign": {"agree": 3, "disagree": 0}, "on_each_pair's_order": {"agree": 3, "disagree": 0}}, "RPBE against r²SCAN": {"on_each_member's_sign": {"agree": 3, "disagree": 0}, "on_each_pair's_order": {"agree": 3, "disagree": 0}, "mean_difference": -0.13, "mean_absolute_difference_as_percent_of_the_mean_size": 0.1, "mean_absolute_difference_in_changes_between_members_as_percent_of_their_mean_size": 18.3}, "PBEsol against r²SCAN": {"on_each_member's_sign": {"agree": 3, "disagree": 0}, "on_each_pair's_order": {"agree": 3, "disagree": 0}, "mean_difference": -0.127, "mean_absolute_difference_as_percent_of_the_mean_size": 0.1, "mean_absolute_difference_in_changes_between_members_as_percent_of_their_mean_size": 24.3}}}, {"quantity": "shift from free MoF6's Mo bonded to 6 F, in eV", "methods_and_checks": ["Plane-wave PAW DFT in VASP 6.6.1, as the difference of total energies with and without a core hole, corrected on a surface for the hole's periodic images. Each functional takes the same structure, which r²SCAN+rVV10 in our DFT code relaxed, mostly from a learned potential's proposal. Each element's binding energies are tied to one measured line, so the functionals' agreement on their size shows little, and it's their changes between members that test them. The runs have a frozen core, and on our test molecules r²SCAN's 2p shifts of Al, Si, P and S were on average 6 to 7% larger than all-electron PySCF's, by up to 0.6 eV, and some metals' were off by as large a share or more. A small shift whose initial- and final-state parts nearly cancel can be off by a larger one. A member with unlike atoms of an element gives the sort that its note names. Unless the quantity names an element, that atom can be of another element from one member to the next, as the one that binds comes first. Outside metals each face has its own zero, its vacuum level, so a change of binding energy between faces includes that of their potentials, and spectra wouldn't show it as it stands. Members can differ in their site and coverage, and their own records have the known errors."], "members": [{"member": "Mo(110), with half a layer of O in threefold hollows (2×1)", "note": "3d5/2 of Mo in MoF6, bonded to 6 F; counted from free MoF6's Mo bonded to 6 F; its own record has a doubt; its sort is unchecked against measurements", "r²SCAN": -9.17, "RPBE": -8.49, "PBEsol": -8.16}, {"member": "Ru(0001), with a quarter layer of O in hcp hollows (2×2)", "note": "3d5/2 of Mo in MoF6, bonded to 6 F, and to O of the surface; counted from free MoF6's Mo bonded to 6 F; its own record has a doubt; its sort is unchecked against measurements", "r²SCAN": -7.64, "RPBE": -7.28, "PBEsol": -6.98}, {"member": "Ir(111), with a quarter layer of O in fcc hollows (2×2)", "note": "3d5/2 of Mo in MoF6, bonded to 6 F, and to O of the surface; counted from free MoF6's Mo bonded to 6 F; its own record has a doubt; its sort is unchecked against measurements", "r²SCAN": -6.2, "RPBE": -6.01, "PBEsol": -5.8}], "agreement": {"margin": 0.1, "all methods": {"on_each_member's_sign": {"agree": 3, "disagree": 0}, "on_each_pair's_order": {"agree": 3, "disagree": 0}}, "RPBE against r²SCAN": {"on_each_member's_sign": {"agree": 3, "disagree": 0}, "on_each_pair's_order": {"agree": 3, "disagree": 0}, "mean_difference": 0.41, "mean_absolute_difference_as_percent_of_the_mean_size": 5.3, "mean_absolute_difference_in_changes_between_members_as_percent_of_their_mean_size": 16.5}, "PBEsol against r²SCAN": {"on_each_member's_sign": {"agree": 3, "disagree": 0}, "on_each_pair's_order": {"agree": 3, "disagree": 0}, "mean_difference": 0.69, "mean_absolute_difference_as_percent_of_the_mean_size": 9.0, "mean_absolute_difference_in_changes_between_members_as_percent_of_their_mean_size": 20.5}}}, {"quantity": "F 1s binding energy from the Fermi level, in eV", "methods_and_checks": ["Plane-wave PAW DFT in VASP 6.6.1, as the difference of total energies with and without a core hole, corrected on a surface for the hole's periodic images. Each functional takes the same structure, which r²SCAN+rVV10 in our DFT code relaxed, mostly from a learned potential's proposal. Each element's binding energies are tied to one measured line, so the functionals' agreement on their size shows little, and it's their changes between members that test them. The runs have a frozen core, and on our test molecules r²SCAN's 2p shifts of Al, Si, P and S were on average 6 to 7% larger than all-electron PySCF's, by up to 0.6 eV, and some metals' were off by as large a share or more. A small shift whose initial- and final-state parts nearly cancel can be off by a larger one. A member with unlike atoms of an element gives the sort that its note names. Unless the quantity names an element, that atom can be of another element from one member to the next, as the one that binds comes first. Outside metals each face has its own zero, its vacuum level, so a change of binding energy between faces includes that of their potentials, and spectra wouldn't show it as it stands. Members can differ in their site and coverage, and their own records have the known errors."], "members": [{"member": "Mo(110), with half a layer of O in threefold hollows (2×1)", "note": "1s of F in MoF6, bonded to Mo, and to 2 Mo of the surface; its own record has a doubt; its sort is unchecked against measurements", "r²SCAN": 684.61, "RPBE": 684.58, "PBEsol": 684.77}, {"member": "Ru(0001), with a quarter layer of O in hcp hollows (2×2)", "note": "1s of F in MoF6, bonded to Mo, and to Ru of the surface; its own record has a doubt; its sort is unchecked against measurements", "r²SCAN": 683.42, "RPBE": 683.4, "PBEsol": 683.55}, {"member": "Ir(111), with a quarter layer of O in fcc hollows (2×2)", "note": "1s of F in MoF6, bonded to Mo, and to Ir of the surface; its own record has a doubt; its sort is unchecked against measurements", "r²SCAN": 682.85, "RPBE": 682.86, "PBEsol": 683.01}], "agreement": {"margin": 0.1, "all methods": {"on_each_member's_sign": {"agree": 3, "disagree": 0}, "on_each_pair's_order": {"agree": 3, "disagree": 0}}, "RPBE against r²SCAN": {"on_each_member's_sign": {"agree": 3, "disagree": 0}, "on_each_pair's_order": {"agree": 3, "disagree": 0}, "mean_difference": -0.0133, "mean_absolute_difference_as_percent_of_the_mean_size": 0.0, "mean_absolute_difference_in_changes_between_members_as_percent_of_their_mean_size": 2.3}, "PBEsol against r²SCAN": {"on_each_member's_sign": {"agree": 3, "disagree": 0}, "on_each_pair's_order": {"agree": 3, "disagree": 0}, "mean_difference": 0.15, "mean_absolute_difference_as_percent_of_the_mean_size": 0.0, "mean_absolute_difference_in_changes_between_members_as_percent_of_their_mean_size": 1.7}}}, {"quantity": "shift from free MoF6's F bonded to Mo, in eV", "methods_and_checks": ["Plane-wave PAW DFT in VASP 6.6.1, as the difference of total energies with and without a core hole, corrected on a surface for the hole's periodic images. Each functional takes the same structure, which r²SCAN+rVV10 in our DFT code relaxed, mostly from a learned potential's proposal. Each element's binding energies are tied to one measured line, so the functionals' agreement on their size shows little, and it's their changes between members that test them. The runs have a frozen core, and on our test molecules r²SCAN's 2p shifts of Al, Si, P and S were on average 6 to 7% larger than all-electron PySCF's, by up to 0.6 eV, and some metals' were off by as large a share or more. A small shift whose initial- and final-state parts nearly cancel can be off by a larger one. A member with unlike atoms of an element gives the sort that its note names. Unless the quantity names an element, that atom can be of another element from one member to the next, as the one that binds comes first. Outside metals each face has its own zero, its vacuum level, so a change of binding energy between faces includes that of their potentials, and spectra wouldn't show it as it stands. Members can differ in their site and coverage, and their own records have the known errors."], "members": [{"member": "Mo(110), with half a layer of O in threefold hollows (2×1)", "note": "1s of F in MoF6, bonded to Mo, and to 2 Mo of the surface; counted from free MoF6's F bonded to Mo; its own record has a doubt; its sort is unchecked against measurements", "r²SCAN": -3.44, "RPBE": -3.4, "PBEsol": -3.17}, {"member": "Ru(0001), with a quarter layer of O in hcp hollows (2×2)", "note": "1s of F in MoF6, bonded to Mo, and to Ru of the surface; counted from free MoF6's F bonded to Mo; its own record has a doubt; its sort is unchecked against measurements", "r²SCAN": -4.52, "RPBE": -4.46, "PBEsol": -4.24}, {"member": "Ir(111), with a quarter layer of O in fcc hollows (2×2)", "note": "1s of F in MoF6, bonded to Mo, and to Ir of the surface; counted from free MoF6's F bonded to Mo; its own record has a doubt; its sort is unchecked against measurements", "r²SCAN": -4.58, "RPBE": -4.55, "PBEsol": -4.35}], "agreement": {"margin": 0.1, "all methods": {"on_each_member's_sign": {"agree": 3, "disagree": 0}, "on_each_pair's_order": {"agree": 2, "disagree": 0, "too_close_to_tell": 1}}, "RPBE against r²SCAN": {"on_each_member's_sign": {"agree": 3, "disagree": 0}, "on_each_pair's_order": {"agree": 2, "disagree": 0, "too_close_to_tell": 1}, "mean_difference": 0.0433, "mean_absolute_difference_as_percent_of_the_mean_size": 1.0, "mean_absolute_difference_in_changes_between_members_as_percent_of_their_mean_size": 2.6}, "PBEsol against r²SCAN": {"on_each_member's_sign": {"agree": 3, "disagree": 0}, "on_each_pair's_order": {"agree": 2, "disagree": 0, "too_close_to_tell": 1}, "mean_difference": 0.26, "mean_absolute_difference_as_percent_of_the_mean_size": 6.2, "mean_absolute_difference_in_changes_between_members_as_percent_of_their_mean_size": 4.4}}}, {"quantity": "shift from the substrate's own line, of a surface atom that the species has changed, in eV", "methods_and_checks": ["Plane-wave PAW DFT in VASP 6.6.1, as the difference of total energies with and without a core hole, corrected on a surface for the hole's periodic images. Each functional takes the same structure, which r²SCAN+rVV10 in our DFT code relaxed, mostly from a learned potential's proposal. Each element's binding energies are tied to one measured line, so the functionals' agreement on their size shows little, and it's their changes between members that test them. The runs have a frozen core, and on our test molecules r²SCAN's 2p shifts of Al, Si, P and S were on average 6 to 7% larger than all-electron PySCF's, by up to 0.6 eV, and some metals' were off by as large a share or more. A small shift whose initial- and final-state parts nearly cancel can be off by a larger one. A member with unlike atoms of an element gives the sort that its note names. Unless the quantity names an element, that atom can be of another element from one member to the next, as the one that binds comes first. Outside metals each face has its own zero, its vacuum level, so a change of binding energy between faces includes that of their potentials, and spectra wouldn't show it as it stands. Members can differ in their site and coverage, and their own records have the known errors."], "members": [{"member": "Mo(110), with half a layer of O in threefold hollows (2×1)", "note": "3d5/2 of surface Mo bonded to O and 10 Mo, and to F of the species; its own record has a doubt; its sort is unchecked against measurements", "r²SCAN": 0.26, "RPBE": 0.21, "PBEsol": 0.22}, {"member": "Ru(0001), with a quarter layer of O in hcp hollows (2×2)", "note": "3d5/2 of surface Ru bonded to 9 Ru, and to F of the species; its own record has a doubt; its sort is unchecked against measurements", "r²SCAN": -0.28, "RPBE": -0.26, "PBEsol": -0.23}, {"member": "Ir(111), with a quarter layer of O in fcc hollows (2×2)", "note": "4f7/2 of surface Ir bonded to 9 Ir, and to F of the species; its own record has a doubt; its sort is unchecked against measurements", "r²SCAN": -0.15, "RPBE": -0.15, "PBEsol": -0.14}], "agreement": {"margin": 0.1, "all methods": {"on_each_member's_sign": {"agree": 3, "disagree": 0}, "on_each_pair's_order": {"agree": 2, "disagree": 0, "too_close_to_tell": 1}}, "RPBE against r²SCAN": {"on_each_member's_sign": {"agree": 3, "disagree": 0}, "on_each_pair's_order": {"agree": 3, "disagree": 0}, "mean_difference": -0.01, "mean_absolute_difference_as_percent_of_the_mean_size": 10.1, "mean_absolute_difference_in_changes_between_members_as_percent_of_their_mean_size": 13.0}, "PBEsol against r²SCAN": {"on_each_member's_sign": {"agree": 3, "disagree": 0}, "on_each_pair's_order": {"agree": 2, "disagree": 0, "too_close_to_tell": 1}, "mean_difference": 0.00667, "mean_absolute_difference_as_percent_of_the_mean_size": 14.5, "mean_absolute_difference_in_changes_between_members_as_percent_of_their_mean_size": 16.7}}}]}